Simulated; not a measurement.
{"formula": "HgBeS2", "space_group": "Pna2_1", "property": "orbital make-up of the electronic states", "method": {"name": "r²SCAN, with Löwdin's projections of the states", "program": "our DFT code", "known_error": "In our tests on 61 crystals, our DFT code and VASP agreed within 0.05 eV on a centre and 1 point on a share nine times in ten, but another choice of orbitals often changes a share by 10 to 60% of itself, and typically moves a centre by 0.1 eV, or by 0.3 for an early metal's d and 0.7 for a metal's p."}, "notes": ["Our DFT code projects the states on free atoms' orbitals, made orthogonal by Löwdin's method, and our own script averages over energy, so counts and shares are approximate.", "A shell's centre is the mean energy of the middle 80% of its filled states, over all its element's atoms, and its marks are the means around their 10% and 90% points. Its count includes its share of the bonds, so a formally empty shell has one too.", "Energies are from the valence-band top, and states are counted down to −17 eV. A shell may have gaps between its marks, so its centre is a mean and needn't be a level. Weight in a distant band can pull a mark far out, and the centre too.", "The shares of the highest filled and the lowest empty state are means over any states that are degenerate with them. Those within 0.3 eV can differ, since a flatter band nearby can outweigh that state.", "These states are calculated without spin–orbit coupling, which would split Hg 5d.", "The remaining notes are on the crystal's structure and ground state.", "The gap in r²SCAN is typically 20 to 30% too narrow, by our tests."], "caution": "Some of these results are doubtful; see the notes after them.", "values": {"filled_shells": {"Hg 5d": {"electrons_per_atom": 10.0, "centre_eV": -6.2, "lower_mark_eV": -6.6, "upper_mark_eV": -4.4}, "S 3p": {"electrons_per_atom": 4.7, "centre_eV": -2.57, "lower_mark_eV": -5.7, "upper_mark_eV": -0.6}}, "shares_within_0.3_eV_of_the_valence_band_top_percent": {"S 3p": 88, "Hg 5d": 8, "the rest": 4}, "shares_within_0.3_eV_of_the_conduction_band_bottom_percent": {"S 3p": 27, "the rest": 73}, "shares_of_the_highest_filled_state_percent": {"S 3p": 90, "Hg 5d": 8, "the rest": 2}, "shares_of_the_lowest_empty_state_percent": {"S 3p": 22, "the rest": 78}}, "structure": {"cell": {"a": 6.446, "b": 7.65, "c": 6.249}, "sites": [["Hg", "4a", 0.0867, 0.1249, 0], ["Be", "4a", 0.0701, 0.6254, 0.0065], ["S", "4a", 0.0507, 0.5936, 0.6683], ["S", "4a", 0.1122, 0.1553, 0.5956]], "relaxed_in": "r²SCAN", "starting_structure": "a calculated one from the Alexandria database"}, "ground_state": {"method": "r²SCAN", "program": "our DFT code", "energy_above_hull_meV_per_atom": 44, "magnetic_order": "none"}, "notes_on_the_results": {"notes": ["The rest of the states lies in shells that aren't named, such as most elements' outer s, or in no orbital, as between the atoms. At the conduction-band bottom it is so large that the named shells are a poor description. Most metals' empty p shells aren't projected on, so their neighbours' counts and shares take in part of that weight."]}, "run_times": {"this_property": ["Our DFT code, r²SCAN single point with density of states (16 atoms, 4×4×4 k-mesh, 648-point k-mesh for the density of states): 28 s on 16 vCPUs (AMD EPYC)."]}}